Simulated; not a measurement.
{"formula": "Mg2Ge", "space_group": "Fm-3m", "property": "self-trapping of a carrier as a small polaron", "of": {"carrier": "electron"}, "method": {"name": "r²SCAN supercell at one k-point, searched from several distortions in PBEsol, with the carrier's self-interaction avoided by taking its energy from an orbital of the distorted, neutral cell and its forces from a run with a twentieth of it", "program": "VASP 6.6.1, with our DFT code for the permittivities", "known_error": "In 34 cases in oxides and halides, of which only three were free holes, it agreed with measurement on whether a carrier traps itself."}, "notes": ["A starting distortion around a single atom was calculated for Mg, and for no other element."], "caution": "The crystal's structure or ground state is in some doubt; see the notes after the results.", "values": {"trapping_energy_eV": 0.0}, "structure": {"cell": {"a": 6.367}, "sites": [["Mg", "8c", 0.25, 0.25, 0.25], ["Ge", "4a", 0, 0, 0]], "relaxed_in": "r²SCAN", "starting_structure": "a measured one from the Crystallography Open Database"}, "ground_state": {"method": "r²SCAN", "program": "our DFT code", "energy_above_hull_meV_per_atom": 0, "magnetic_order": "none"}, "notes_on_the_results": {"notes": ["The supercell has 48 atoms, and its images lie 11.0 Å apart. In that cell, at one mean-value k-point, away from Γ, VASP relaxed two starting distortions with PBEsol, in which none bound the electron, and then the likeliest of them with r²SCAN. In r²SCAN, at that k-point, the undistorted cell's lowest empty orbital is 56% on Ge and 44% on Mg, counting only what lies within spheres about the atoms, which would miss much of it if it is s-like.", "No self-trapped electron was found. From the likeliest starting structure it spread too far to count as localised in both functionals, even when the forces that it exerts on the atoms were artificially increased. So the trapping energy is given as 0. A large polaron, wider than the cell, isn't ruled out.", "The remaining notes are on the crystal's structure and ground state.", "In r²SCAN, a gap as narrow as this crystal's is often half the real one, or less."]}, "run_times": {"this_property": ["Our DFT code, r²SCAN single point (3 atoms, 5×5×5 k-mesh): 3 s on 4 vCPUs (Intel Xeon).", "Our DFT code, r²SCAN DFPT Γ-point phonons, permittivity and Born charges with their ground state (3 atoms, 6×6×6 k-mesh, 9×9×9 k-mesh for the density and further k-points of its own for the field's response): 27 s on 4 vCPUs (Intel Xeon)."]}}